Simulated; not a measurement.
{"formula": "Tl3Mn2SnF9", "space_group": "P-3m1", "property": "Bader charges", "method": {"name": "r²SCAN+U (U = 1.7 eV on Mn), with Bader's analysis of the density", "program": "our DFT code", "known_error": "In our tests on over 100 crystals, our DFT code's and VASP's mean charges of an element differed by 0.01 e in the median, and by about 0.3 e at most, in perchlorates, where our DFT code's match a calculation with all the electrons."}, "notes": ["A Bader charge is not an oxidation state: in a salt it's usually smaller, and in an alloy it also counts how the atoms share the space.", "Our own script averages the atoms' charges, and gives any maximum of the density on a bond between two like atoms of a non-metal or metalloid to those atoms.", "The values leave out spin–orbit coupling.", "The remaining notes are on the crystal's structure and ground state.", "In our tests on five chlorides and bromides, the gap in r²SCAN with a U was up to 1.5 eV too narrow. We have tested no fluoride, whose gap may be several eV too narrow.", "With spin–orbit coupling a gap in r²SCAN+U is usually too narrow, so it needn't be nearer the real one than the gap without.", "r²SCAN+U can choose the wrong magnetic order, or give one to a crystal that really has none."], "structure": {"cell": {"a": 6.123, "c": 7.779}, "sites": [["Tl", "1a", 0, 0, 0], ["Tl", "2d", "1/3", "2/3", 0.3047], ["Mn", "2d", "1/3", "2/3", 0.8445], ["Sn", "1b", 0, 0, 0.5], ["F", "3e", 0.5, 0, 0], ["F", "6i", 0.1715, 0.8285, 0.6918]], "relaxed_in": "r²SCAN+U (U = 1.7 eV on Mn)", "starting_structure": "a calculated one from the Alexandria database"}, "values": {"mean_charges_e": {"Tl": 0.87, "Mn": 1.64, "Sn": 1.67, "F": -0.84}, "mean_basin_volumes_Å3": {"Tl": 28.1, "Mn": 9.6, "Sn": 18.1, "F": 14.5}}, "ground_state": {"method": "r²SCAN+U", "program": "our DFT code", "energy_above_hull_meV_per_atom": 59, "magnetic_order": "antiferromagnetic"}, "run_times": {"this_property": ["Our DFT code, r²SCAN+U single point with Bader charges (15 atoms, 144 k-points, spin-polarised): 1.8 min on 4 vCPUs (Intel Xeon)."]}}